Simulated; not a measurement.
{"formula": "Cr2Ni3Pt4", "space_group": "C2/m", "property": "orbital make-up of the electronic states", "method": {"name": "r²SCAN, with Löwdin's projections of the states", "program": "our DFT code", "known_error": "In our tests on 61 crystals, our DFT code and VASP agreed within 0.05 eV on a centre and 1 point on a share nine times in ten, but another choice of orbitals often changes a share by 10 to 60% of itself, and typically moves a centre by 0.1 eV, or by 0.3 for an early metal's d and 0.7 for a metal's p."}, "notes": ["Our DFT code projects the states on free atoms' orbitals, made orthogonal by Löwdin's method, and our own script averages over energy, so counts and shares are approximate.", "A shell's centre is the mean energy of the middle 80% of its filled states, over all its element's atoms, and its marks are the means around their 10% and 90% points. Its count includes its share of the bonds, so a formally empty shell has one too.", "Energies are from the Fermi level, and states are counted down to −12 eV, or −17 for Cr 3d. A shell may have gaps between its marks, so its centre is a mean and needn't be a level. Weight in a distant band can pull a mark far out, and the centre too.", "Densities of states are of both spins, and are converged to about 5%, except beside narrow peaks and in dips. Those at the Fermi level are averaged over about 0.1 eV, so beside a steep edge they take in its tail.", "The rest of the states lies in shells that aren't named, such as most elements' outer s, or in no orbital, as between the atoms. Most metals' empty p shells aren't projected on, so their neighbours' counts and shares take in part of that weight.", "These states are calculated without spin–orbit coupling, which would split Pt 5d.", "The remaining notes are on the crystal's structure and ground state.", "r²SCAN puts the magnetic metals Cr, Fe and Co too low in energy beside many of their compounds, so one that has been made can seem unstable, most of all where that element is among its competing phases.", "r²SCAN can give a metal moments that are too large, or that the real one lacks, and can choose the wrong order."], "values": {"filled_shells": {"Cr 3d": {"electrons_per_atom": 5.0, "centre_eV": -2.18, "lower_mark_eV": -5.2, "upper_mark_eV": -0.5}, "Ni 3d": {"electrons_per_atom": 8.8, "centre_eV": -1.75, "lower_mark_eV": -4.0, "upper_mark_eV": -0.5}, "Pt 5d": {"electrons_per_atom": 8.9, "centre_eV": -3.9, "lower_mark_eV": -5.9, "upper_mark_eV": -1.2}}, "states_at_the_fermi_level_per_eV_per_atom": 0.91, "mean_states_per_eV_per_atom_in_ranges_from_the_fermi_level": {"−1.5 to 0 eV": 1.6, "−0.3 to 0 eV": 1.12, "0 to 0.3 eV": 0.9, "0 to 1.5 eV": 0.57}, "shares_at_the_fermi_level_percent": {"Ni 3d": 44, "Pt 5d": 28, "Cr 3d": 20, "the rest": 9}, "states_at_the_fermi_level_per_eV_per_atom_of_its_element": {"Cr 3d": 0.82, "Ni 3d": 1.19, "Pt 5d": 0.57}}, "structure": {"cell": {"a": 8.356, "b": 3.798, "c": 7.934, "beta": 107.94}, "sites": [["Cr", "4i", 0.3275, 0, 0.7715], ["Ni", "2a", 0, 0, 0], ["Ni", "4i", 0.3366, 0, 0.4516], ["Pt", "4i", 0.0106, 0, 0.3364], ["Pt", "4i", 0.3357, 0, 0.1112]], "relaxed_in": "r²SCAN", "starting_structure": "a calculated one from the Alexandria database"}, "ground_state": {"method": "r²SCAN", "program": "our DFT code", "energy_above_hull_meV_per_atom": 53, "magnetic_order": "antiferromagnetic"}, "notes_on_the_results": {"notes": ["Within 1.5 eV of the Fermi level the density of states, per eV and atom and averaged over about 0.1 eV, is highest (2.05) at −1.20 eV. Within 1.5 eV of the Fermi level it is lowest (0.30) at +1.00 eV."]}, "run_times": {"this_property": ["Our DFT code, r²SCAN single point with density of states (18 atoms, 225 k-points, 1,377-point k-mesh for the density of states, spin-polarised): 2.2 min on 16 vCPUs (AMD EPYC)."]}}